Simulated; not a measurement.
{"formula": "ZnTe", "space_group": "P6_3mc", "property": "Seebeck coefficient against doping and temperature", "of": {"carriers": "electrons"}, "method": {"name": "Boltzmann equation at a constant relaxation time, on HSE06's bands with spin–orbit coupling, as our own script fitted them to its levels and r²SCAN's", "program": "The DFT code and BoltzTraP2 26.3.1", "known_error": "In our only tests with gaps over 1 eV in r²SCAN, on three oxides and TiCoSb, whose gaps reach 2.2 eV, it fell short of all 14 measured coefficients, typically by a third. Our checks add no k-points between the lines that a note describes, so a value can occasionally be off by several times what they show, above all where many bands cross near an edge, as in a supercell."}, "notes": ["Each mass is that of one parabolic band with as many electrons and the same conductivity or Seebeck coefficient.", "The values without an axis are for grains of all orientations side by side.", "While one sign of carrier conducts, the coefficient depends on how the relaxation time changes with energy, and not on its length. The second set of values has scattering in proportion to the density of states, which in doped crystals missed measurements by more, nearly always falling short, and sometimes had the wrong sign.", "Doping only moves the Fermi level in the static crystal's bands, which is crude at 10²¹ per cm³. Phonon drag and polarons are left out, and whether the crystal can be so doped or so heated isn't calculated.", "The remaining notes are on the crystal's structure and ground state.", "A crystal with this formula and space group has been made, but this one began from another, predicted structure, and needn't have the same arrangement of atoms.", "The gap in r²SCAN+rVV10 is typically 20 to 30% too narrow, by our tests.", "With spin–orbit coupling a gap in r²SCAN+rVV10 is usually too narrow, so it needn't be nearer the real one than the gap without."], "caution": "Some of these results are doubtful; see the notes after them.", "structure": {"cell": {"a": 4.297, "c": 28.127}, "sites": [["Zn", "2a", 0, 0, 0], ["Zn", "2b", "1/3", "2/3", 0.1248], ["Zn", "2b", "1/3", "2/3", 0.3752], ["Zn", "2b", "1/3", "2/3", 0.7499], ["Te", "2a", 0, 0, 0.0936], ["Te", "2b", "1/3", "2/3", 0.2184], ["Te", "2b", "1/3", "2/3", 0.4687], ["Te", "2b", "1/3", "2/3", 0.8438]], "relaxed_in": "r²SCAN+rVV10", "starting_structure": "a guess, made by putting other elements into another crystal's structure, and relaxing or resizing it with learned potentials"}, "values": {"net_doping_per_cm3": [1e+18, 1e+19, 1e+20, 1e+21], "seebeck_coefficient_microvolt_per_K": {"300 K": [-228, -79, -57, null], "600 K": [-323, -152, -114, null], "900 K": [-420, -245, -172, null]}, "seebeck_coefficient_with_scattering_by_density_of_states_microvolt_per_K": {"300 K": [-183, -49, 34, null], "600 K": [-264, -90, 44, null], "900 K": [-322, -137, 11, null]}, "seebeck_coefficient_by_axis_microvolt_per_K": {"a": {"300 K": [-228, -78, -66, null], "600 K": [-326, -158, -133, null], "900 K": [-436, -265, -194, null]}, "c": {"300 K": [-229, -81, null, null], "600 K": [-318, -141, null, null], "900 K": [-386, null, null, null]}}, "conductivity_over_relaxation_time_1e18_per_ohm_m_s": {"300 K": [0.22, 2.1, 13, null], "600 K": [0.2, 1.9, 12, null], "900 K": [0.17, 1.6, 10, null]}, "conductivity_over_relaxation_time_by_axis_1e18_per_ohm_m_s": {"a": {"300 K": [0.21, 2.0, 15, null], "600 K": [0.2, 1.9, 13, null], "900 K": [0.17, 1.6, 12, null]}, "c": {"300 K": [0.23, 2.2, null, null], "600 K": [0.21, 2.0, null, null], "900 K": [0.16, 1.4, null, null]}}, "fermi_level_above_the_conduction_band_bottom_eV": {"300 K": [0.01, 0.13, 0.39, null], "600 K": [-0.06, 0.1, 0.35, null], "900 K": [-0.16, 0.04, 0.29, null]}, "conductivity_mass_in_electron_masses": {"300 K": [0.13, 0.14, 0.22, null], "600 K": [0.14, 0.15, 0.24, null], "900 K": [0.17, 0.18, 0.27, null]}, "seebeck_mass_in_electron_masses": {"300 K": [0.12, 0.13, 0.41, null], "600 K": [0.13, 0.14, 0.46, null], "900 K": [0.19, 0.22, 0.54, null]}, "highest_power_factor_over_relaxation_time_1e10_W_per_m_K2_s": {"300 K": null, "600 K": 38, "900 K": 71}, "doping_at_that_power_factor_per_cm3": {"300 K": null, "600 K": 5e+20, "900 K": 6e+20}, "seebeck_coefficient_at_that_power_factor_microvolt_per_K": {"300 K": null, "600 K": -103, "900 K": -131}, "with_a_coefficient_of_at_least_100_microvolt_per_K": {"highest_power_factor_over_relaxation_time_1e10_W_per_m_K2_s": {"300 K": 1.4}, "doping_at_that_power_factor_per_cm3": {"300 K": 4e+18}, "seebeck_coefficient_at_that_power_factor_microvolt_per_K": {"300 K": -127}}, "gap_of_these_bands_eV": 2.04}, "ground_state": {"method": "r²SCAN+rVV10", "program": "dft", "energy_above_hull_meV_per_atom": 0, "magnetic_order": "none"}, "notes_on_the_results": {"notes": ["The bands are r²SCAN's, corrected by a fit to HSE06's own levels at 34 k-points. Near the edges the fit misses a point that is left out of it by about 4 meV, on average.", "The bands have a gap of 2.04 eV, against a gap of 1.61 eV in r²SCAN with spin–orbit coupling.", "The sums count the calculated bands' states within 1.2 eV of the band edges, with BoltzTraP2's limit on the Fermi function's argument (fd._FD_XMAX) set to 60. For the second set, our script finds the mean squared velocity at each energy in bins of 0.005 meV, on up to eight randomly shifted k-meshes.", "BoltzTraP2 interpolated the bands from 118 k-points that symmetry leaves distinct, and misses further points near the edges by about 2 meV. The crystal's lattice planes lie up to 28.1 Å apart, so each k-point near a band edge was put on a line of 16 across the zone, at right angles to those planes. As a check, the sums were repeated with lines of half as many, and with a Fourier series that is smoother from one line to the next, each time with other random shifts. That changes the given tables of Seebeck coefficients and conductivities by 4% or less, with a coefficient's size taken as at least 86 μV/K and at most 500. Any that it changes by over 5%, or doesn't give, is null, as is an axis's coefficient wherever its conductivity is. So is any mass or power factor that rests on one, or itself changes by over 10%, or whose best doping isn't settled.", "A Seebeck coefficient is also null where the Fermi level would lie over 0.5 eV beyond the gap, which wasn't calculated.", "The highest power factor is sought among the dopings of 10¹⁷ to 10²¹ per cm³ that give the coefficient the carriers' own sign, and leave the Fermi level within 0.5 eV of the gap. At 600 and 900 K it is still rising at one of those limits."]}, "run_times": {"this_property": ["r²SCAN single point, 2 runs (16 atoms): 14 s (27 k-points) and 42 s (162 k-points) on 4 vCPUs (AMD EPYC).", "r²SCAN single point with band energies (16 atoms, 27 k-points, bands at 32 k-points): 18 s on 16 vCPUs (AMD EPYC).", "r²SCAN single point with band energies (16 atoms, 27 k-points, bands at 3 k-points): 12 s on 4 vCPUs (AMD EPYC).", "r²SCAN+SOC single point with band energies, 4 runs (16 atoms, 27 k-points): from 14 s (bands at 4 k-points) to 79 s (bands at 46 k-points) on 16 vCPUs (Intel Xeon), summing to 2.5 min.", "Gaussian-process model of a hybrid's correction to the bands, 3 runs: 1 to 2 s each on 4 vCPUs (AMD EPYC), summing to 4 s.", "HSE06+SOC single point with band energies, 5 runs (16 atoms, 16 k-points, bands at 6 k-points, light settings): 3.8 to 6.5 min each on 32 vCPUs (Intel Xeon), summing to 23 min.", "r²SCAN+SOC single point with band energies, 2 runs (16 atoms, 27 k-points): 77 s (bands at 40 k-points) and 79 s (bands at 39 k-points) on 16 vCPUs (Intel Xeon).", "BoltzTraP2, band interpolation and Boltzmann transport, 3 runs (16 atoms, 44 bands): from 37 s (70 irreducible k-points) to 1.9 min (118 irreducible k-points) on 4 vCPUs (AMD EPYC), summing to 3.9 min.", "Together these used 14 vCPU-hours."]}}